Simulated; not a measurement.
{"formula": "CsMnI3", "space_group": "P6_3/mmc", "property": "surface energy and band edges", "of": {"face": "(1 1 -2 0)", "termination": "half a plane of CsMnI, with 2 I at 2.04 Å beneath it as cut"}, "method": {"name": "r²SCAN+U+rVV10 (U = 1.7 eV on Mn) on a slab, with HSE06 for the band edges that are marked so", "program": "dft", "known_error": "Magnets with a gap are untested, and on ten faces of other crystals ionisation energies were on average 0.8 eV too low in r²SCAN and 0.4 eV off in HSE06, and up to 1.7 and 1.1 too low. No slab in those tests had a U."}, "notes": ["The slab was started in the crystal's magnetic order, and no other was tried at the face.", "The band edges are the crystal's own, and leave out the face's states in the gap.", "The moments are sizes, for each element's outermost atoms, however deep those lie. Each is within a sphere whose radius is about 0.4 of its atom's shortest bond, so a change in that bond at the face changes the value by that alone.", "The cut leaves half of one plane on each side, and a face that ends in a whole plane can have very different values.", "The cut breaks 12.3 Cs–I (4.08 to 4.18 Å) and 6.2 Mn–I (2.91 Å) bonds per nm², for the two new faces together.", "With a U, the d or f electrons at a face may have several states, and no other was sought.", "The slab is bare and stoichiometric. A learned potential (PET-OMat) chose its cut and starting positions, from which r²SCAN+U+rVV10 relaxed it, with its middle held. A reconstruction may have been missed.", "The remaining notes are on the crystal's structure and ground state.", "In our tests on five chlorides and bromides, the gap in r²SCAN with a U was up to 1.5 eV too narrow.", "With spin–orbit coupling a gap in r²SCAN+U+rVV10 is usually too narrow, so it needn't be nearer the real one than the gap without.", "r²SCAN+U+rVV10 can choose the wrong magnetic order, or give one to a crystal that really has none."], "caution": "Some of these results are doubtful; see the notes after them.", "values": {"surface_energy_J_per_m2": 0.29, "ionisation_energy_eV": 5.56, "electron_affinity_eV": 2.26, "ionisation_energy_hse06_eV": 5.88, "electron_affinity_hse06_eV": 2.01, "gap_at_face_eV": 3.11, "empty_surface_states_below_conduction_bottom_eV": 0.19, "tensile_surface_stress_averaged_over_directions_N_per_m": 0.1, "outer_atoms_move_out_from_slab_middle_A": {"Cs": -0.37, "Mn": -0.7, "I": 0.8}, "moment_within_spheres_of_topmost_atoms_μB": {"Mn": 4.46}, "their_moment_within_spheres_in_the_crystal_μB": {"Mn": 4.6}}, "structure": {"cell": {"a": 8.157, "c": 6.883}, "sites": [["Cs", "2c", "1/3", "2/3", 0.25], ["Mn", "2a", 0, 0, 0], ["I", "6h", 0.8341, 0.6682, 0.25]], "relaxed_in": "r²SCAN+U+rVV10 (U = 1.7 eV on Mn)", "starting_structure": "a measured one from the Crystallography Open Database", "slab": {"atoms": 60, "thickness_A": 24.5, "surface_cell": {"a": 6.88, "b": 14.13, "gamma": 90.0}}}, "ground_state": {"method": "r²SCAN+U+rVV10", "program": "dft", "energy_above_hull_meV_per_atom": 0, "magnetic_order": "antiferromagnetic"}, "notes_on_the_results": {"notes": ["Relaxing moves Mn atoms by up to 1.0 Å, so the values are of a face that has rearranged, and may no longer end as it was cut.", "The values leave out spin–orbit coupling, which takes the crystal's gap from 3.30 to 3.12 eV, and can move both band edges.", "Another cut of this face gives 0.2 J/m².", "The remaining notes are on the crystal's structure and ground state.", "The ground state's band edges weren't searched for again with spin–orbit coupling, so its gap with that may be too wide."]}, "run_times": {"this_property": ["The learned potential PET-OMat, first guess at the structure, which DFT may not use (20 atoms): 12 s on 4 vCPUs (AMD EPYC).", "The learned potential PET-OMat, screening and relaxations of candidate slabs, 4 runs: from 1.8 min (at most 96 atoms, 1 face) to 7.2 min (at most 96 atoms, 9 faces) on 16 vCPUs (AMD EPYC), summing to 15 min.", "r²SCAN+U+rVV10 relaxation in a fixed cell, 7 runs (spin-polarised, cell with vacuum): from 32 s (20 atoms, 6 k-points, 4 steps) to 7.4 min (60 atoms, 6 k-points, 11 steps) on 16 vCPUs (AMD EPYC), summing to 20 min.", "r²SCAN+U+rVV10 relaxation in a fixed cell (100 atoms, 4 k-points, spin-polarised, cell with vacuum, 5 steps): 4.3 min on 32 vCPUs (AMD EPYC).", "r²SCAN+U+rVV10 single point, 17 runs (spin-polarised): from 11 s (20 atoms, 18 k-points) to 6.3 min (100 atoms, 4 k-points, cell with vacuum) on 16 vCPUs (AMD EPYC), summing to 29 min.", "r²SCAN+U+rVV10 single point (20 atoms, 4 k-points, spin-polarised, cell with vacuum): 67 s on 4 vCPUs (AMD EPYC).", "r²SCAN+U+rVV10 single point (100 atoms, 24 k-points, spin-polarised, cell with vacuum): 41 min on 32 vCPUs (Intel Xeon).", "r²SCAN+U+rVV10 single point with band energies, 5 runs (spin-polarised): from 10 s (20 atoms, 12 k-points, bands at 1 k-point) to 19 min (100 atoms, 4 k-points, bands at 14 k-points, cell with vacuum) on 16 vCPUs (AMD EPYC), summing to 34 min.", "r²SCAN+U+rVV10 single point with band energies (20 atoms, 8 k-points, bands at 1 k-point, spin-polarised): 19 s on 4 vCPUs (AMD EPYC).", "HSE06 single point with band energies (20 atoms, 8 k-points, bands at 3 k-points, spin-polarised): 60 s on 32 vCPUs (AMD EPYC).", "HSE06 single point, 4 runs (spin-polarised, cell with vacuum): from 62 s (20 atoms, 4 k-points) to 9.4 min (60 atoms, 2 k-points) on 16 vCPUs (AMD EPYC), summing to 16 min.", "Together these used 55 vCPU-hours.", "These runs were for 5 cuts of its faces together."]}}